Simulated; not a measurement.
{"formula": "Sb2S3", "space_group": "Pnma", "property": "the electronic and static permittivities, Born charges and optical vibrations at Γ", "method": {"name": "the dielectric response, starting from the crystal as relaxed in r²SCAN+D4", "program": "our DFT code", "run_in": "r²SCAN+D4", "as_run": ["Our DFT code calculated the response to a field by perturbation theory in r²SCAN, and the vibrations at Γ from displacements in r²SCAN+D4, for the relaxed crystal."], "by_quantity": ["birefringence: r²SCAN, of the electrons alone, at long wavelengths; in size", "electronic permittivity: r²SCAN", "refractive index: r²SCAN, of the electrons alone, at long wavelengths"], "in_general": "Perturbation theory gives the electronic permittivity and, except in most magnets, the Born charges. Where it can't take the ground state's functional, another stands in. Harmonic vibrations give the ions' part. Against measurements, r²SCAN's electronic permittivity was typically 5% off (HSE06's 2%), at worst 31% high or 66% low, and the top frequency 3%. Across 120 crystals, r²SCAN's static permittivity was typically 4% off below 20, and 21% above. Our DFT code gives the electrons' response and force constants. A repeat uses VASP. Our own scripts take slopes where runs give only forces or Berry phases, impose symmetry and sum rules, find the modes, and apply Gonze and Lee's formulas."}, "notes": ["Our DFT code calculated the response to a field by perturbation theory in r²SCAN, and the vibrations at Γ from displacements in r²SCAN+D4, for the relaxed crystal."], "values": {"electronic_permittivity": "10.88 (in r²SCAN)", "static_permittivity": 66.3, "refractive_index": "3.298 (in r²SCAN)", "birefringence": "0.918 (in r²SCAN)", "lowest_optical_vibration_at_Γ_in_cm⁻¹": 23, "highest_vibration_at_Γ_without_the_longitudinal_shift_in_cm⁻¹": 346, "highest_vibration_at_Γ_with_the_longitudinal_shift_in_cm⁻¹": 348}, "structure": {"cell": {"a": 11.543, "b": 3.84, "c": 11.248}, "sites": [["Sb", "4c", 0.0303, 0.25, 0.1733], ["Sb", "4c", 0.3537, 0.25, 0.9653], ["S", "4c", 0.0493, 0.25, 0.6218], ["S", "4c", 0.2035, 0.25, 0.3099], ["S", "4c", 0.376, 0.25, 0.561]], "relaxed_in": "r²SCAN+D4", "starting_structure": "a measured one from the Crystallography Open Database"}, "notes_on_the_results": {"notes": ["Electronic permittivity ε∞, with the ions held: 7.48 along a, 13.35 along b and 11.80 along c, with a mean of 10.88. Well below the gap and above the vibrations, the mean gives a refractive index of 3.298, and the birefringence is 0.918.", "Born charges in e, as means over directions: Sb1 +4.33 (principal values +1.68, +5.14 and +6.18), Sb2 +4.43 (principal values +2.54, +3.99 and +6.76), S1 −3.01 (principal values −3.78, −3.69 and −1.54), S2 −2.72 (principal values −3.69, −3.39 and −1.07), S3 −3.04 (principal values −4.43, −3.47 and −1.22).", "Static permittivity, with the ions free and the cell held: 10.7 along a, 118 along b and 70.5 along c, with a mean of 66.3. Of the 55.4 that the ions add to the mean, 17.8 comes from the vibration at 46 cm⁻¹ (kinetic energy 90% Sb), 16.3 from that at 111 cm⁻¹ (73% S and 27% Sb) and 10.0 from that at 85 cm⁻¹ (63% Sb and 37% S). The lowest vibration that adds 0.1 or more is at 32 cm⁻¹ (72% Sb and 28% S), and adds 0.16. The polar vibrations' mean frequency, weighted by what each adds and taken over inverse squares, is 61 cm⁻¹.", "Optical vibrations at Γ, without the longitudinal shift, run from 23 to 346 cm⁻¹, and number 57. The lowest one's kinetic energy is 84% Sb and 16% S, and the highest one's 80% S and 20% Sb. With the field that a long polar wave brings, the highest frequency in any direction is 348 cm⁻¹."]}, "run_times": {"this_calculation": ["Our DFT code, r²SCAN+D4 finite-difference Γ-point phonons with their ground state (20 atoms, 32 k-points): 2.8 min on 16 vCPUs (Intel Xeon).", "Our DFT code, r²SCAN DFPT permittivity and Born charges with their ground state (20 atoms, 32 k-points, 160-point k-mesh for the field's response in a reduced basis): 18 min on 16 vCPUs (Intel Xeon).", "Together these used 5.6 vCPU-hours."]}}